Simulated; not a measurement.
{"formula": "KSr3PtO6", "space_group": "R-3c", "property": "relaxed structure and formation energy", "method": {"name": "r²SCAN", "program": "our DFT code", "known_error": "On oxides and halides in our tests, it missed measured formation enthalpies by 0.07 eV per atom and volumes by 1% on average. Its competing phases and elements may have used any of our builds. Put on one zero, their energies agreed within 0.13 meV per atom in nine of ten, but about one magnetic run in fifty ended in another state."}, "notes": ["A learned potential took the relaxation's first steps, and DFT finished it. No distortion of lower symmetry was looked for, except any that an order of spins or orbitals brings, so the crystal may be unstable against one.", "The values with spin–orbit coupling rest on a further run, with no atom moved and the spins started along c. All the others leave it out. In our tests on six compounds, our DFT code and VASP differed by 0.01 eV per atom on average in the coupling's effect on the formation energy.", "The hull is built from a list of measured and predicted phases of these elements, in the same method. Most of those were relaxed by a learned potential and then loosely by DFT, which in a few left the potential's cell as it was.", "In our tests the cohesive energies of 22 transition metals missed by 0.4 eV per atom on average, and a compound carries its elements' errors in proportion.", "The states at the Fermi level are averaged over about 0.1 eV.", "The formation energy is relative to bcc K, fcc Sr (ferromagnetic in r²SCAN, unlike the real metal; the moments lower that metal by about 8 meV per Sr atom), fcc Pt and O₂ molecules.", "Our list of phases has no other structure of this formula, so none was compared.", "Without a U, r²SCAN can turn an insulating oxide or halide with moments into a metal.", "The magnetic orders were compared without spin–orbit coupling, which is strong on Pt, and can change which is lowest.", "r²SCAN can give a metal moments that are too large, or that the real one lacks, and can choose the wrong order."], "caution": "Some of these results are doubtful; see the notes after them.", "structure": {"cell": {"a": 9.587, "c": 12.313}, "sites": [["K", "6a", 0, 0, 0.25], ["Sr", "18e", 0.3627, 0, 0.25], ["Pt", "6b", 0, 0, 0], ["O", "36f", 0.0272, 0.1869, 0.4083]], "relaxed_in": "r²SCAN", "before_relaxation": {"source": "a guess, made by putting other elements into another crystal's structure, and relaxing or resizing it with learned potentials", "space_group": "R-3c", "cell": {"a": 9.596, "c": 12.378}, "sites": [["K", "6a", 0, 0, 0.25], ["Sr", "18e", 0.3651, 0, 0.25], ["Pt", "6b", 0, 0, 0], ["O", "36f", 0.027, 0.186, 0.4084]]}}, "values": {"formation_energy_eV_per_atom": -2.148, "energy_above_hull_meV_per_atom": 7, "cohesive_energy_eV_per_atom": 4.78, "band_gap_eV": 0.0, "states_at_fermi_level_per_eV_per_atom": 0.37, "unenhanced_sommerfeld_coefficient_mJ_per_K2_per_mol_of_atoms": 0.88, "density_g_per_cm3": 6.03, "volume_Å3_per_atom": 14.85, "magnetic_order": "ferromagnetic", "kind_of_order_is_decided_in_this_method": true, "net_moment_μB_per_formula_unit": 1.0, "formation_energy_with_spin_orbit_eV_per_atom": -2.165, "band_gap_with_spin_orbit_eV": 0.0, "states_at_fermi_level_with_spin_orbit_per_eV_per_atom": 0.35, "dimensions_of_bonding": 3, "is_polar": false, "nearest_neighbours_Å": {"Pt–O": 2.02, "K–O": 2.57, "Sr–O": 2.57}, "neighbours": {"K": "6 O at 2.57 Å", "Sr": "8 O (4 at 2.57, 2 at 2.67 and 2 at 2.75 Å)", "Pt": "6 O at 2.02 Å [PtO₆ octahedron]", "O": "1 Pt at 2.02 Å, 4 Sr (2 at 2.57, 1 at 2.67 and 1 at 2.75 Å) and 1 K at 2.57 Å"}, "shortest_distances_of_other_pairs_Å": {"K–Pt": 3.08, "Sr–Pt": 3.23, "K–Sr": 3.48, "Sr–Sr": 3.69}, "lowest_mixture_of_other_formulas": [{"formula": "Sr4PtO6", "space_group": "R-3c", "share_of_atoms": 0.75, "formation_energy_eV_per_atom": -2.488, "structure_is_from": "the Materials Project"}, {"formula": "K3PtO4", "space_group": "I4/mmm", "share_of_atoms": 0.182, "formation_energy_eV_per_atom": -1.234, "structure_is_from": "Alexandria"}, {"formula": "KO2", "space_group": "Immm", "share_of_atoms": 0.068, "formation_energy_eV_per_atom": -0.945, "structure_is_by_analogy": true}], "energy_above_that_mixture_meV_per_atom": 7}, "notes_on_the_results": {"notes": ["Through its 8 O, Sr shares faces with 4 Sr and 2 Pt, edges with 4 Sr, and corners with 4 Sr and 2 Pt. Through its 6 O, Pt shares faces with 6 Sr, and corners with 6 Sr. That count leaves out K.", "The relaxed crystal is itself among the listed phases, one built by analogy with a form of NaSr₃PtO₆.", "The Pt ions lie on a symmetry axis and, by a rough count from the net moment, may have their d level partly filled. Uniform strains that split it led to no clearly lower state, but no run started from a Jahn–Teller distortion that alternates from ion to ion. So r²SCAN could have missed a gap that needs such a distortion, or an order of the orbitals or charges.", "Its Fermi level lies about 0.2 eV below a gap of about 2.5 eV, with 2 holes between them for every 22 atoms."]}, "run_times": {"relaxation_and_ground_state": ["The learned potential PET-MAD, first guess at the structure, which DFT may not use (22 atoms): 19 s on 4 vCPUs (AMD EPYC).", "Our DFT code, r²SCAN single point, 3 runs (22 atoms): from 20 s (32 k-points, spin-polarised) to 30 s (54 k-points, spin-polarised, light settings) on 4 vCPUs (Intel Xeon), summing to 72 s.", "Our DFT code, r²SCAN single point, 14 runs (spin-polarised): from 10 s (22 atoms, 100 k-points, light settings) to 2.3 min (44 atoms, 256 k-points) on 16 vCPUs, summing to 10 min.", "Our DFT code, r²SCAN relaxation, 2 runs (spin-polarised, 6 steps): 18 s (22 atoms, 112 k-points) and 70 s (44 atoms, 60 k-points) on 16 vCPUs (Intel Xeon).", "Our DFT code, r²SCAN single point (22 atoms, 108 k-points, spin-polarised, light settings): 50 s on 16 vCPUs (Intel Xeon).", "Our DFT code, r²SCAN single point with band energies, 2 runs (22 atoms, 8×8×8 k-mesh, spin-polarised): 44 s (bands at 14 k-points) and 56 s (bands at 100 k-points) on 16 vCPUs (Intel Xeon).", "Our DFT code, r²SCAN single point with density of states (22 atoms, 54 k-points, 432-point k-mesh for the density of states, spin-polarised): 25 s on 16 vCPUs (Intel Xeon).", "Our DFT code, r²SCAN+SOC single point with density of states (22 atoms, 54 k-points, 432-point k-mesh for the density of states): 4.1 min on 16 vCPUs (Intel Xeon).", "Together these used 5.2 vCPU-hours."]}}